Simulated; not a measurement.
{"property": "migration barrier of a dopant or an impurity", "host": "GeO2", "host_structure": "rutile", "guest": "Be", "defect": "interstitial Be", "charge": 2, "unpaired_electrons": 0, "choice_of_charge": "Only this charge was tried. It needn't be the stable one at a given Fermi level.", "definition": "The highest point of the lowest path that was found on which the guest can travel without end in at least one direction, counted from the defect's lowest form (a form is a relaxed local minimum), at a fixed charge and spin. As for diffusion in equilibrium, the path needn't pass through that form, though a guest that starts there has to get out of it first. The guest may take a host atom's site while that atom stays beside it (within 3.3 Å for the lowest form, unless the path has a lower one, and about 4.7 Å on the way, or 0.3 Å more in the larger cell). It leaves out the energy to form the defect, and any trapping at others.", "method": "Plane-wave PAW DFT in our DFT code, on the host's r²SCAN lattice, with the supercell fixed and all atoms free. Forms were relaxed from many starts and joined by climbing-image elastic bands, in r²SCAN at 420 eV, in 96 sites with one mean-value k-point. The search then went on from its low forms and hops in 288 sites with one mean-value k-point. In all it took 62 relaxations and 32 bands in r²SCAN. r²SCAN's barrier is from single points on the deciding structures, at 520 eV with 2×2×2 k-points. HSE06's adds to each of those the change from r²SCAN to HSE06 in the 96-site cell, where both relaxed the forms and the bands. HSE06 had no search of its own. The barrier has no spin polarisation. Single points at 420 eV, with the searches' k-points, then tested the lowest form and the highest saddle against r²SCAN's triplet and, if that lay under 2.5 eV above, against a start with opposite spins. Warnings about magnetism can come from those. A charged cell has a uniform background, and no correction, which would nearly cancel in a barrier. There is no zero-point, thermal, spin–orbit or added dispersion term.", "known_errors": "Against measured barriers of interstitials, r²SCAN missed 13 in covalent semiconductors, mostly silicon, by 0.11 eV on average (at worst 0.75 too low); 5 of H, Li and He in TiO₂, SnO₂ and In₂O₃ by 0.42 eV on average (at worst 1.15 too low); and 10 loosely measured ones, most in nitrides, by 0.43 eV on average (at worst 1.15 too low). HSE06 did about as well. None was of a halogen or in HfO₂, ZrO₂ or Al₂O₃, and a measured barrier can include trapping or be along a harder direction. The search can miss a lower form or path. A second one, with other random starts and twice the effort, moved 3 of 97 barriers by over 0.1 eV. VASP, on the same structures, came within 0.02 eV of 18 r²SCAN barriers of closed-shell defects in hosts with a gap, on average, and 0.11 at worst.", "migration_barrier_eV": {"r2SCAN": 0.61, "HSE06": 0.61}, "r2SCAN_barrier_is_for_travel": "along [0 0 1]", "directions": {"about": "These are r²SCAN's as relaxed, and those by extent count from form A. Directions and planes are in the conventional cell, and stand for their equivalents, which together may span more dimensions than one path does. All but the lowest had a lighter search, and so are upper bounds.", "r2SCAN_barriers_by_extent_of_travel_eV": {"along [0 0 1]": 0.61, "in all three dimensions": 2.54}}, "path": {"about": "Structures and energies here are r²SCAN's as relaxed, before the final single points, and energies count from form A. A letter stands for all of a form's copies by symmetry, and a hop may be taken either way. Up to five of the lowest forms are listed, with those on the path. Other atoms than those named may lie well off their sites.", "forms": {"A": {"r2SCAN_energy_eV": 0.0, "is": "Be between the sites. Nearest to the guest are 4 O at 1.62 Å."}, "B": {"r2SCAN_energy_eV": 0.61, "is": "Be between the sites. Nearest to the guest are 4 O at 1.58 to 1.75 Å."}}, "hops": [{"hop": 1, "between": ["A", "A"], "largest_moves": "Be by 1.4 Å", "r2SCAN_energies_along_it_eV": [0.0, 0.36, 0.61, 0.29, 0.0], "is_the_highest": true}], "a_sequence_of_hops_that_repeats": [1], "at_the_highest_saddle": "Nearest to the guest are 4 O at 1.58 to 1.79 Å."}, "r2SCAN_as_relaxed_by_sites_in_the_supercell_eV": {"96": 0.64, "288": 0.61, "96, for the larger cell's form and saddle": 0.64}, "structures": {"about": "The cells are the host's r²SCAN ones. The atoms are those within 4.5 Å of the guest, in Å from it, as r²SCAN relaxed them. The saddle needn't lie beside the lowest form.", "space_group": "P4_2/mnm (136)", "conventional_cell_ang": [[4.41, 0.0, 0.0], [0.0, 4.41, 0.0], [0.0, 0.0, 2.87]], "supercell_ang": [[8.821, 8.821, 8.609], [8.821, -8.821, -8.609], [-8.821, 8.821, -8.609]], "lowest_form": ["Be 0.00 0.00 0.00", "O -1.25 0.78 0.68", "O 1.25 -0.78 0.68", "O -0.78 -1.25 -0.68", "O 0.78 1.25 -0.68", "Ge 0.02 2.39 0.76", "Ge -0.02 -2.39 0.76", "Ge -2.39 0.02 -0.76", "Ge 2.39 -0.02 -0.76", "O -0.85 -1.39 2.13", "O 0.85 1.39 2.13", "O -1.39 0.85 -2.13", "O 1.39 -0.85 -2.13", "Ge -2.22 -0.03 2.16", "Ge 2.22 0.03 2.16", "Ge -0.03 2.22 -2.16", "Ge 0.03 -2.22 -2.17", "O 3.07 0.86 0.71", "O -3.07 -0.86 0.71", "O -0.86 3.07 -0.71", "O 0.86 -3.07 -0.71", "O 0.88 -3.08 2.17", "O -0.88 3.08 2.17", "O -3.08 -0.88 -2.17", "O 3.08 0.88 -2.17", "O 1.34 -0.84 3.56", "O -1.34 0.84 3.56", "O 0.84 1.34 -3.57", "O -0.84 -1.34 -3.57", "O 1.38 3.58 0.71", "O -3.58 1.38 -0.71", "O -1.38 -3.58 0.71", "O 3.58 -1.38 -0.71", "Ge 0.00 -2.20 3.60", "Ge 0.00 2.20 3.60", "Ge 2.20 0.00 -3.60", "Ge -2.20 0.00 -3.60", "O -3.52 1.35 2.13", "O 3.52 -1.35 2.13", "O 1.35 3.52 -2.13", "O -1.35 -3.52 -2.13"], "highest_saddle": ["Be 0.00 0.00 0.00", "O 0.51 -1.49 0.05", "O -1.10 1.14 0.05", "O 1.00 0.60 -1.25", "O 1.01 0.60 1.35", "Ge 2.27 -0.16 0.05", "O -1.61 -0.99 -1.34", "O -1.62 -1.00 1.44", "Ge -0.31 2.17 -1.42", "Ge -0.30 2.16 1.51", "Ge -2.65 -0.22 0.05", "Ge -0.31 -2.45 -1.40", "Ge -0.31 -2.44 1.50", "O 0.56 2.92 0.05", "O 0.56 -1.53 -2.79", "O -1.12 1.20 -2.79", "O 2.82 -1.04 -1.40", "O 0.56 -1.52 2.89", "O -1.12 1.19 2.89", "O 2.82 -1.04 1.50", "Ge 1.91 -0.19 -2.82", "O -1.16 -3.25 0.05", "Ge 1.90 -0.18 2.91", "O 3.34 1.25 0.05", "O -3.35 0.70 -1.38", "O -3.36 0.70 1.48", "Ge -2.49 -0.16 -2.81", "Ge -2.49 -0.16 2.91", "O -1.66 3.41 -1.37", "O -1.66 3.40 1.47", "O 0.60 2.90 -2.82", "O 1.07 -3.72 -1.38", "O 1.07 -3.72 1.47", "O 0.60 2.89 2.91", "O -3.88 -1.55 0.05", "O 1.05 0.68 -4.23", "O 3.23 1.19 -2.78", "O -1.16 -3.23 -2.83", "O 3.24 1.19 2.88"]}, "warnings_in_any_run_including_those_set_aside": {"cutoff_below_recommended": "The cutoff of 420 eV is below the recommended 500 eV.", "barrier_in_doubt": "The path is highest at an end point, so it has no barrier, to the accuracy of force_tolerance.", "neb_end_point": "The first end point is at least 0.507 eV higher than another geometry on the same side of the energy maximum, so the barrier from this end point is underestimated.", "lost_moment": "An atom or the cell lost its initial magnetic moment."}, "run_times": ["a first look at one charge, with several r²SCAN relaxations side by side, in our DFT code (97 atoms): 215 s on 16 vCPUs (AMD EPYC).", "a stretch of the search, which is many r²SCAN relaxations and elastic bands, in our DFT code, 2 runs (97 to 289 atoms): 2,724 to 3,337 s each on 16 vCPUs (AMD EPYC).", "r²SCAN single point, in our DFT code, 2 runs (97 atoms): 17 to 20 s each on 16 vCPUs (AMD EPYC).", "r²SCAN single point, at the higher cutoff and on the finer mesh, in our DFT code, 2 runs (289 atoms): 443 to 515 s each on 16 vCPUs (AMD EPYC).", "relaxations in r²SCAN and then in HSE06, in our DFT code (97 atoms): 75 s on 16 vCPUs (AMD EPYC).", "elastic bands in r²SCAN and then in HSE06, with their ends' relaxations, in our DFT code (97 atoms): 319 s on 16 vCPUs (AMD EPYC).", "HSE06 single point, in our DFT code (97 atoms): 59 s on 16 vCPUs (AMD EPYC).", "r²SCAN single points that test a closed shell against spin-polarised states, in our DFT code, 3 runs (97 to 289 atoms): 52 to 369 s each on 16 vCPUs (AMD EPYC)."]}